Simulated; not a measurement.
{"formula": "CaZn2P2", "space_group": "P-3m1", "property": "a U for most anions' p and metals' d shells, and the gap", "method": {"name": "ACBN0, starting from the crystal as relaxed in r²SCAN", "program": "Octopus 16.4; Quantum ESPRESSO 7.5", "run_in": "PBEsol+U by ACBN0", "as_run": ["Octopus calculated a U, less its J, for each shell below, from its own orbitals and occupations by ACBN0, self-consistently in PBEsol, without spin or spin–orbit coupling and with no atom moved."], "by_quantity": ["band gap: PBEsol with ACBN0's U's"], "in_general": "ACBN0 gives most anions' p shells and most metals' filled or filling d shells a U, from their Hartree–Fock energy, self-consistently in PBEsol without spin–orbit coupling. Its orbitals aren't orthogonalised, which can change gaps by 1 eV. A magnet starts from its ground state's order, and its orbitals' states aren't searched. On 67 crystals, four magnetic, our tests missed measured gaps by 0.5 eV on average, and by up to 2.4. Octopus calculates the U's and the bands, and Quantum ESPRESSO checks the gap with the same U's. Our own scripts read the gaps from them."}, "notes": ["Octopus calculated a U, less its J, for each shell below, from its own orbitals and occupations by ACBN0, self-consistently in PBEsol, without spin or spin–orbit coupling and with no atom moved.", "Hubbard U: Zn 3d 18.30 and P 3p 3.35 eV. No other shell gets one. A state counts towards a U by its share on that shell, so the U is smaller, often by half, where the shell's band mixes with another.", "The band edges were sought on the k-mesh, and at the ground state's own edges and nearest valleys."], "values": {"band_gap_by_ACBN0_in_eV": 1.43, "mean_U_of_the_most_electronegative_anion's_p_shell_by_ACBN0_in_eV": 3.4}, "structure": {"cell": {"a": 4.013, "c": 6.812}, "sites": [["Ca", "1a", 0, 0, 0], ["Zn", "2d", "1/3", "2/3", 0.3668], ["P", "2d", "1/3", "2/3", 0.7367]], "relaxed_in": "r²SCAN", "starting_structure": "a measured one from the Crystallography Open Database"}, "notes_on_the_results": {"notes": ["Band gap: those U's give 1.43 eV (Quantum ESPRESSO, which checks it, gives 1.46 eV). It is indirect, and the least direct one is 1.81 eV. In plain PBEsol, on the same structure, the gap is 0.73 eV."]}, "run_times": {"this_calculation": ["Octopus, PBEsol ACBN0 self-consistent DFT+U ground state with a second run without U (5 atoms, 32 k-points, 24×24×40 real-space grid): 2.4 min on 16 vCPUs (Intel Xeon)."]}}